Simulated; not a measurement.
{"formula": "Ti2VGa", "space_group": "P4/mmm", "property": "magnetic moments under pressure", "method": {"name": "r²SCAN, from cells of slightly less and more volume with the shape and atoms relaxed, at 0 K", "program": "dft", "known_error": "In our tests of r²SCAN on three strongly magnetic metals, the net moment's fall with pressure was within 12% of the measured one in two of them, but three times too small in YFe₂, and in 29 crystals whose d ln m/d ln V was 1 or more, another meta-GGA found no magnetic order in half, and typically differed by a factor of two in the rest."}, "notes": ["The remaining notes are on the crystal's structure and ground state.", "r²SCAN can give a metal moments that are too large, or that the real one lacks, and can choose the wrong order."], "structure": {"cell": {"a": 3.215, "c": 6.043}, "sites": [["Ti", "2g", 0, 0, 0.247], ["V", "1c", 0.5, 0.5, 0], ["Ga", "1d", 0.5, 0.5, 0.5]], "relaxed_in": "r²SCAN", "starting_structure": "a calculated one from the Alexandria database"}, "values": {"log_moment_slope_with_log_volume": 1.94, "hydrostatic_bulk_modulus_GPa": 129}, "ground_state": {"method": "r²SCAN", "program": "dft", "energy_above_hull_meV_per_atom": 25, "magnetic_order": "antiferromagnetic"}, "notes_on_the_results": {"notes": ["With 2% less and more volume (steps of 0.02 in ln V), and the shape and atoms relaxed, in the same magnetic order, the pressure changes by +2.69 and −2.47 GPa, which is a bulk modulus of 129 GPa. Each 1% of volume changes a by 0.36% and c by 0.29%.", "The integral of the spin density's size, which is 0.60 μB per atom, changes by −3.87% when squeezed and by +3.90% when stretched, so d ln m/d ln V is 1.94."]}, "run_times": {"this_property": ["r²SCAN relaxation in a fixed cell, 7 runs (8 atoms, 800 k-points, spin-polarised): from 9 s (2 steps) to 46 s (3 steps) on 16 vCPUs, summing to 3.1 min."]}}